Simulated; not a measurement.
{"formula": "Mn2VGa", "space_group": "P4/mmm", "property": "magnetic ground state among collinear orders", "method": {"name": "r²SCAN", "program": "dft", "known_error": "On metals of V to Ni other than oxides and halides in our tests, it told rightly whether a magnet has a net moment or is an antiferromagnet in 82 of 96, made strong magnets' net moments 14% too large on average, and gave moments to 13 of 22 that have no magnetic order. Its competing phases and elements may have used any of our builds. Put on one zero, their energies agreed within 0.13 meV per atom in nine of ten, but about one magnetic run in fifty ended in another state."}, "notes": ["The moments are spins alone, and a site's is that within a sphere whose radius is about 0.4 of its atom's shortest bond.", "The polarisation is averaged over about 0.1 eV.", "Moments that are too large can reverse the polarisation's sign, as they do in iron.", "In our tests r²SCAN made most magnetic metals' net moments too large, a few by over half. A weak moment can be several times too large, and even a large one may not be real.", "r²SCAN's large moments on Mn made several metals' volumes over 5% too large in our tests."], "caution": "Some of these results are doubtful; see the notes after them.", "structure": {"cell": {"a": 3.111, "c": 5.816}, "sites": [["Mn", "2g", 0, 0, 0.2443], ["V", "1c", 0.5, 0.5, 0], ["Ga", "1d", 0.5, 0.5, 0.5]], "relaxed_in": "r²SCAN", "starting_structure": "a calculated one from the Open Quantum Materials Database"}, "values": {"magnetic_order": "ferrimagnetic", "kind_of_order_is_decided_in_this_method": true, "net_moment_μB_per_formula_unit": 4.41, "magnetisation_T": 0.91, "site_moments_μB": {"Mn": 3.41, "V": -2.0, "Ga": -0.12}, "spin_polarisation_at_fermi_level_percent": 12, "list_of_orders": [{"order": "the ground state's order (spins opposed in all of the Mn–V pairs at 2.62 Å, none of the Mn–Mn pairs at 2.83 Å and none at 2.97 Å)", "energy_meV_per_magnetic_atom": 0}, {"order": "spins opposed in all of the Mn–V pairs at 2.62 Å, none of the Mn–Mn pairs at 2.83 Å and all at 2.97 Å", "energy_meV_per_magnetic_atom": 19.4}, {"order": "spins opposed in half of the Mn–V pairs at 2.62 Å, none of the Mn–Mn pairs at 2.83 Å and all at 2.97 Å (0.9 μB on V)", "energy_meV_per_magnetic_atom": 257}]}, "measured": ["Measured on Mn2VGa (Fm-3m): ordered moment 1.28 μB (for Mn, with roughly 8% anti-site disorder, at 6 K, by neutron diffraction).", "Measured on Mn2VGa (Fm-3m): ordered moment 0.7 μB (for V, with roughly 8% anti-site disorder, at 6 K, by neutron diffraction).", "Measured on Mn2VGa (Fm-3m): ordered moment 0.71 μB (for V, 295 K, neutron diffraction at room temperature).", "Measured on Mn2VGa (Fm-3m): ordered moment -1.28 μB (for Mn, 295 K, neutron diffraction at room temperature).", "Measured on Mn2VGa (L2_1, Fm-3m): saturation moment per atom 0.415 μB.", "Measured on Mn2VGa (L21, Fm-3m): saturation moment per atom 0.47 μB (at 4.2 or 5 K).", "Measured on Mn2VGa (Fm-3m): saturation moment per atom 0.45 μB (polycrystal, 5 K, SQUID VSM magnetisation)."], "ground_state": {"method": "r²SCAN", "program": "dft", "energy_above_hull_meV_per_atom": 25}, "notes_on_the_results": {"notes": ["By their coarse meshes of k-points, the list's energies can be several meV off.", "The crystal lies 25 meV per atom above another structure of this formula, one from the Materials Project in space group Fm-3m.", "Spins are opposed in all of the Mn–V pairs at 2.62 Å and in none of the Mn–Mn pairs at 2.84 Å.", "This is the lowest state found from 14 collinear starts. The list's distances and energies, per Mn or V atom, are from rougher runs with fewer k-points, on the structure relaxed from parallel spins. Some spins of a parallel start turned over by themselves, so there is no relaxed parallel state to compare with. The list leaves out further states, from +259 up."]}}